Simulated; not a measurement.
{"formula": "Sc4GaCBi", "space_group": "Cmcm", "property": "optical response and colour of a metal", "method": {"name": "r²SCAN", "program": "dft", "known_error": "In our tests on 21 metals, its reflectance near 633 nm missed the measured one by 4 percentage points in the median, but by 19 to 28 in copper, TiN and AuAl₂, and in an earlier test by 38 in VN."}, "notes": ["The spectrum is that of independent particles, without local fields or spin–orbit coupling. The free electrons' damping isn't calculated, but taken as 0.1 eV. The transitions between bands are smeared by 0.1 eV, and their lifetimes, which would smooth peaks and dips, are left out.", "A reflectance is a flat surface's at normal incidence, and the colour is that of its mirror reflection in daylight. They and ε are means over polarisations. The film is free-standing and has that mean ε, and the sunlight is AM1.5G. The sphere is far smaller than the wavelength, and a value for a range is a mean over photon energy. The dip is the lowest clear local minimum from 390 to 750 nm, and its place is only rough."], "caution": "Some of these results are doubtful; see the notes after them.", "values": {"unscreened_plasma_energy_of_free_electrons_eV": null, "polarisation_of_plasmon_and_onset": "none, as they are those of the mean ε", "lowest_plasmon_eV": null, "interband_onset_eV": null, "reflectance_percent": {"450 nm": 45, "550 nm": 41, "633 nm": 45, "650 nm": 47}, "permittivity_at_633_nm": {"ε1": 2.7, "ε2": 14}, "dip_in_reflectance": {"wavelength_nm": 570, "reflectance_percent": 40}, "interband_ε2": {"0.5 eV": 26, "0.75 eV": 27, "1 eV": 21, "1.25 eV": 22, "1.5 eV": 24, "2 eV": 13, "3 eV": 13, "5 eV": 8.5}, "colour_CIELAB": {"L*": 71, "a*": 3, "b*": -3, "C*": 4}, "sunlight_absorbed_by_an_opaque_piece_percent": 52, "daylight_through_a_10_nm_film_percent": 33, "width_of_hyperbolic_range_eV": 0.0, "absorption_of_a_small_sphere_in_water_um2_per_um3": {"400 to 700 nm": 14, "700 to 1350 nm": 4.6}, "mean_interband_ε2_from_800_to_2500_nm": 24}, "structure": {"cell": {"a": 6.258, "b": 14.741, "c": 6.267}, "sites": [["Sc", "4c", 0, 0.0878, 0.25], ["Sc", "4c", 0, 0.4007, 0.25], ["Sc", "8d", 0.25, 0.25, 0], ["Ga", "4c", 0, 0.886, 0.25], ["C", "4c", 0, 0.2476, 0.25], ["Bi", "4c", 0, 0.6026, 0.25]], "relaxed_in": "r²SCAN", "starting_structure": "a calculated one from the Alexandria database"}, "ground_state": {"method": "r²SCAN", "program": "dft", "energy_above_hull_meV_per_atom": 36, "magnetic_order": "none"}, "notes_on_the_results": {"notes": ["In this method it is a semimetal, whose few free carriers depend on how the Fermi level is smeared. Their plasma energy comes out about 1.1 eV (0.9 along a, 1.4 along b and 0.8 along c), which is too rough to count as a value, and the plasmon gets none either.", "Up to 8 eV, the mean ε₂ of the transitions between bands has local peaks of 27 at 0.7 eV and 24 at 1.5 eV. It is already over 1 at 0.3 eV, the lowest energy that is looked at, so no onset is given.", "At 633 nm, depending on the polarisation, it reflects 48% along a, 40% along b and 46% along c, a contrast of 8 points.", "The absorption of a small sphere of it in water has no strong, clear peak between 0.5 and 5 eV, but rises to 59 μm² per μm³ by 5 eV. The sphere's plasmon needs ε₁ near −3.5 and a small ε₂.", "From 4.07 eV to 5.35 eV, ε₁ is negative for one polarisation and positive for another. But to count as hyperbolic it has to be larger in size than ε₂ in both, and no such range is 0.05 eV wide. Within that stretch it comes nearest at 4.58 eV, where ε is −3.1 + 9.4i along a, 3.7 + 11i along b and −1.7 + 9.3i along c."]}, "run_times": {"this_property": ["r²SCAN single point with independent-particle optics (14 atoms, 200 k-points, 100-point k-mesh for the optics, 200 bands, k·p interpolation between the k-points): 2.5 min on 4 vCPUs (AMD EPYC)."]}}